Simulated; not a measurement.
{"material": "amorphous As₄₄S₂₉Se₂₇", "family": "infrared chalcogenide glasses", "design": {"base": "As", "second": "Se", "second_percent": 27, "third": "S", "third_percent": 29, "fourth": null, "fourth_percent": 0}, "nominal_atomic_percent": {"As": 44.0, "S": 29.0, "Se": 27.0}, "method": "A learned potential (a NEP) cooled 6 melts of about 100 atoms (starting temperature 1200 K) at 0.7 K/ps, under 0.3 GPa, and another, PET-MAD, annealed them. r²SCAN+rVV10 then relaxed each glass's atoms and volume at 0 K. The melts were cooled under a load, which was chosen to bring six trial glasses near their measured densities. So fast a quench leaves more disorder than a real glass has, and the composition may really crystallise or unmix. VASP then calculated the cells in r²SCAN+rVV10 at one k-point, without spin. A cell counts as relaxed if no force is over 0.15 eV/Å. A learned potential proposes how the ions follow a strain or a field, and directions in which it slides are pinned. That can leave one cell's modulus a fifth too high. The moduli are Voigt's averages, an upper bound. Neighbours are counted within 0.4 Å of the sum of their covalent radii but not across four-membered rings, and their means are over the atoms. The mean bond length averages each kind of bond's median. The formation energy is from the elements' crystals and molecules, whose runs had their own cutoff and k-meshes, with no correction. The electrons' responses are plain r²SCAN's. The spectrum is of independent electrons on a finer mesh, with the empty bands raised by HSE06's shift. Tauc's line is fitted where α is 100,000 to 400,000 per cm. The index is at 1550 nm, from that spectrum alone. The index leaves out the defects' absorption, below the Tauc gap or under 0.25 eV in r²SCAN. A nearly gapless cell's index can be a fifth from the others'.", "check_against_measurements": {"summary": "Against measurements on chalcogenide films and glasses, this method's mean error, and its root-mean-square error in a change, were: density 3% low and 4% (32 cases, and 1 with no value); Young's modulus 14% low and 20% (32 cases); index 7% high and 11% (18 cases); dielectric constant κ 4% high and 24% (8 cases, and 2 with no value); Tauc gap 22% low and 29% (27 cases). Over amorphous materials of all sorts, they were 1% high and 2% for 50 bond lengths, and 1% high and 13% for 53 coordination numbers. Between like materials the Tauc gap did no better than predicting no change. There were too few cases to judge dielectric constant κ. No formation energy or thermal conductivity was compared.", "properties": {"density": {"bar": "met", "least_change_taken_as_resolved": "10%"}, "Young's modulus": {"bar": "missed, with an error in a change of 20%, against a bar of 13% and 44% for predicting no change", "least_change_taken_as_resolved": "22%"}, "refractive index": {"bar": "missed, with an error in a change of 11%, against a bar of 3.5% and 22% for predicting no change", "least_change_taken_as_resolved": "13%"}, "mean bond length": {"bar": "missed, with an error in a change of 2.7% among films, against a bar of 2% and 22% for predicting no change", "least_change_taken_as_resolved": "4%"}, "mean coordination number": {"bar": "missed, with an error in a change of 13% (15% among films), against a bar of 10% and 69% for predicting no change", "least_change_taken_as_resolved": "17%"}}, "failed": {"Tauc gap, between like materials": "an error in a change of 29%, against a bar of 9% and 24% for predicting no change"}}, "remarks": ["Tauc's line is fitted to the cells' mean r²SCAN spectrum of independent electrons, raised by that much, where α is 100,000 to 400,000 cm⁻¹."], "density_g_per_cm3": {"mean": 3.773, "standard_error": 0.027, "cells": 6}, "youngs_modulus_gpa": {"mean": 14.26, "standard_error": 0.772, "cells": 6}, "refractive_index": {"mean": 2.662, "standard_error": 0.019, "cells": 4}, "static_dielectric_constant": {"mean": 9.636, "standard_error": 0.361, "cells": 4}, "tauc_gap_ev": {"mean": 1.695, "standard_error": 0.042, "cells": 4}, "mean_coordination": {"mean": 2.443, "standard_error": 0.003, "cells": 6}, "mean_bond_length_angstrom": {"mean": 2.363, "standard_error": 0.002, "cells": 6}, "formation_energy_ev_per_atom": {"mean": -0.044, "standard_error": 0.003, "cells": 6}, "reuss_lower_bound_on_youngs_modulus_gpa": 11.831, "neighbours": {"As": {"As": {"number": 0.462, "median_distance_angstrom": 2.528}, "S": {"number": 1.311, "median_distance_angstrom": 2.274}, "Se": {"number": 1.235, "median_distance_angstrom": 2.427}}, "S": {"As": {"number": 1.989, "median_distance_angstrom": 2.274}}, "Se": {"As": {"number": 2.012, "median_distance_angstrom": 2.427}}}, "spectrum": {"note": "Near and below the gap it includes the defect states that so fast a quench leaves.", "photon_energy_ev": [0.7, 1.2, 1.7, 2.2, 2.7, 3.2, 3.7, 4.2, 4.7], "epsilon_2": [0.0, 0.073, 0.29, 1.403, 3.82, 5.958, 7.552, 8.607, 9.016]}, "notes_on_the_results": {"remarks": ["HSE06's highest filled and lowest empty levels at Γ, which may be a defect's, lie 1.30, 1.77, 1.93, 1.18 eV apart in the cells. It puts the six levels on each side of the gap 0.52 eV further apart, on average, than r²SCAN does.", "The cells' own indices are 2.614, 2.705, 2.652, 2.677, and those cells' mean density is 3.758 g/cm³."]}, "run_times": ["melt and quench on a learned NEP in LAMMPS, and an anneal on PET-MAD-S 1.6, 6 runs (100 atoms): 1,278 to 1,397 s each on 4 vCPUs (AMD EPYC).", "r²SCAN+rVV10 relaxation in VASP, 6 runs (100 atoms): 440 to 1,871 s each on 16 vCPUs (AMD EPYC).", "r²SCAN response to a field in VASP, 4 runs (100 atoms): 2,127 to 4,298 s each on 16 vCPUs (AMD EPYC).", "r²SCAN+rVV10 force constants in VASP, 4 runs (100 atoms): 480 to 1,242 s each on 16 vCPUs (AMD EPYC).", "r²SCAN+rVV10 elastic constants in VASP, 6 runs (100 atoms): 810 to 1,614 s each on 16 vCPUs (AMD EPYC, Intel Xeon).", "HSE06 levels in VASP, 4 runs (100 atoms): 193 to 227 s each on 16 vCPUs (AMD EPYC).", "r²SCAN optical spectrum in VASP, 4 runs (100 atoms): 575 to 827 s each on 16 vCPUs (AMD EPYC)."]}